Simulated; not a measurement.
{"formula": "Ni3CrSe4", "space_group": "P-43m", "property": "altermagnetism and spin splitting", "method": {"name": "r²SCAN", "program": "dft", "known_error": "Its classing of a given order agreed with a second analysis for all 137 antiferromagnets in our tests, so it is as sure as the calculated order and structure."}, "notes": ["In the calculated order, spins are opposed in all of the Cr–Ni pairs at 2.70 Å and in none of the Ni–Ni pairs at 3.81 Å. The real crystal's pattern can be another.", "The remaining notes are on the crystal's structure and ground state.", "Without a U, r²SCAN can turn an insulating sulfide or selenide with moments into a metal, as r²SCAN did GaV₄S₈ in our tests, though most such metals had no gap in HSE06 either.", "r²SCAN can give a metal moments that are too large, or that the real one lacks, and can choose the wrong order."], "structure": {"cell": {"a": 5.392}, "sites": [["Ni", "3c", 0, 0.5, 0.5], ["Cr", "1b", 0.5, 0.5, 0.5], ["Se", "4e", 0.2511, 0.2511, 0.2511]], "relaxed_in": "r²SCAN", "starting_structure": "a calculated one from the Open Quantum Materials Database"}, "values": {"is_altermagnet": false, "largest_spin_moment_within_a_sphere_μB": 1.54}, "ground_state": {"method": "r²SCAN", "program": "dft", "energy_above_hull_meV_per_atom": 89, "magnetic_order": "antiferromagnetic"}, "notes_on_the_results": {"notes": ["It isn't an altermagnet, since a translation takes one spin's atoms to the other's, which makes the two spins' bands the same at every k-point. None of the orders that were searched is one."]}}